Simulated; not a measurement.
{"fragment": "H", "formula": "H", "covered_by": "(Cp)*, 4 in the cell, or 2.5 a nm²", "abbreviations": {"Cp": "cyclopentadienyl, C5H5"}, "face": "Ir(111)", "about": "Part of a network of reactions for the thermal atomic layer deposition of Ir on itself. The slab was cut from the crystal at rev-vdW-DF2's lattice (a = 3.859 Å), and is 11.1 Å thick, with its lowest 67% of atoms held. In rev-vdW-DF2's tests of this slab with Cl, CO and an adatom, a finer k-mesh than the energies' moved an energy of adsorption by up to 0.02 eV (1.0%), a wider cell (where the site was the same) by 0.05 eV (2.3%), and more held layers by 0.06 eV (2.9%), where the percentages are of those energies' mean size.", "method": "Plane-wave PAW DFT in our DFT code. rev-vdW-DF2 made the structures and vibrations, from starts that learned potentials proposed, and r²SCAN+rVV10, optB88-vdW and RPBE are single points on those structures. optB88-vdW is close kin to rev-vdW-DF2, so their agreement shows little. RPBE has no dispersion, so it binds large fragments too weakly, to the slab and to each other. A star marks what is adsorbed. Energies are electronic, with no zero-point energy unless they say so. PET-MAD ran with D3 dispersion. The slab is Ir150, with its lowest 100 atoms held, in a cell of 1.61 nm² by 27.5 Å, with a dipole correction. Its k-mesh is 2×2 shifted for structures and 3×3 shifted for energies, which are extrapolated from a Gaussian smearing of 0.2 eV. Each energy had a search for lower electronic states. rev-vdW-DF2's also tested for a magnet, and the other methods have spin only where it found one. In a bond or a structure the slab's atoms are marked (s) and the layer's (l), and z is from the slab's highest atom under the layer alone. Atoms count as bonded within 1.22 times the sum of their covalent radii plus 0.1 Å, and hollows of different stacking aren't told apart. Wavenumbers are with the slab held still, so by the reduced mass the stretch of a bond to one of its atoms is too low, by up to about half where that atom is much the lighter. The layer is held still too, so the stretch of a heavy atom's bond to one of its light atoms can be several times too low. The layer's copies are spectators, and whatever the equation names is added to them. Every structure has that same count, which stay whole on the slab but are arranged anew, and its energy is taken against the layer alone, as its own search arranged it, which needn't be the lowest way. What is added can squeeze the spectators into the rest of a small cell, which can cost more than on a wide face at this coverage. Only a metal atom that is added, bare or in a complex, may bond to spectators, and not if one of its ligands is their like. Any other bond to one counts as another species, and so as another step. Whether such a layer would form, or last at a process's temperature, isn't tested here.", "the_layer_alone_in_rev-vdW-DF2": {"copies_by_their_bonds": {"C to 1 Ir (×5)": 4}}, "known_errors": ["Against 9 binding energies of H, O and small molecules on Ru, Rh and Ir, derived from measurements, the mean absolute error was 0.33 eV (29% of the mean size) in rev-vdW-DF2, 0.49 (43%) in r²SCAN+rVV10, 0.33 (29%) in optB88-vdW and 0.29 (25%) in RPBE. In rev-vdW-DF2, all of them were too strong. RPBE's error is mostly that of NH₃ and two alkanes, which it binds too weakly or not at all. In rev-vdW-DF2, 7 differences between them of over 0.2 eV (0.61 on average) were 25% off, and 100% had the right sign. So rev-vdW-DF2 missed our pass mark (0.2 eV and 25%, with differences under 50% off and 85% right in sign). Trends between faces are barely tested. No measured case had a halogen, a precursor or a large ligand, or was on Mo or a compound.", "That check is of clean faces. Among spectators only two values were checked, water's binding among O on Ru and CO's barrier to burning among O on Rh (with 0.44 of a layer, against the measured 0.5), and the mean absolute error was 0.18 eV (20% of the mean size) in rev-vdW-DF2, 0.33 (37%) in r²SCAN+rVV10, 0.18 (21%) in optB88-vdW and 0.27 (30%) in RPBE. These are too few for a pass.", "A lower arrangement may exist. A fragment that is no step's reactant has seldom had such a start.", "Of 161 random states and tops on covered faces, a search twice as long from another seed found one lower by over 0.1 eV for 29 (18%), by 1.12 eV at most, and only a higher one for 25. It found one for 1 of the 2 that had none.", "In 14 random cases with no spin in the narrower cells, VASP's r²SCAN+rVV10 gave the saddles' heights over their two ends within 0.008 eV of this program's on average (1.0% of their mean size), and 0.04 eV at worst."], "search": "The learned potential PET-MAD relaxed 73 starts, and then 48 changes to the lowest. Some were set aside, as it bonded to a spectator (7 starts); a spectator broke up (1 start). Another learned potential relaxed the lowest again. DFT relaxed 4 of the proposed structures.", "reaction": "0.5 H2(g) → H*", "its_energy_eV": {"covered": {"rev-vdW-DF2": -0.47, "r²SCAN+rVV10": -0.59, "optB88-vdW": -0.44, "RPBE": -0.29, "range": "0.30 eV, 67% of their mean size (0.15 eV without RPBE)", "signs": "agree"}, "clean": {"rev-vdW-DF2": -0.5, "r²SCAN+rVV10": -0.62, "optB88-vdW": -0.47, "RPBE": -0.37}}, "rise_from_the_clean_face_eV": {"rev-vdW-DF2": 0.04, "r²SCAN+rVV10": 0.03, "optB88-vdW": 0.04, "RPBE": 0.08, "range": "0.05 eV, of values near zero (0.01 eV without RPBE)", "signs": "too near zero to tell"}, "in_rev-vdW-DF2": {"bonded": "H to 1 Ir", "bonded_on_the_clean_face": "H to 1 Ir", "bonds_to_the_slab_Å": {"H1–Ir(s)": [1.61]}, "bader_charge_e": -0.12, "work_function_eV": {"the_layer_alone": 3.79, "with_it": 3.8}, "wavenumbers_cm-1": "434 566 2069", "to_the_nearest_spectators_Å": ["H1–H(l) 2.46", "H1–H(l) 2.47", "H1–H(l) 3.62"], "structure_Å": "H1 0.00 0.00 1.46; Ir(s) 0.02 0.01 -0.14; H(l) -0.12 -2.28 2.36; H(l) 0.14 2.30 2.35; H(l) -2.66 -2.27 2.40"}, "notes": ["Some of the clean face's values are from a cell of another width."], "run_times": ["a search for a fragment's layers with the learned potential PET-MAD (230 atoms): 4,885 s on 16 vCPUs (AMD EPYC).", "anneals by molecular dynamics, and relaxations with a learned potential, and not DFT (190 atoms): 156 s on one shared H100.", "relaxations with a learned potential, and not DFT, 2 runs (190 to 191 atoms): 2 s each on one shared H100.", "rev-vdW-DF2 relaxation of a slab in our DFT code, 9 runs (190 to 191 atoms): 208 to 442 s each on 16 vCPUs (AMD EPYC, Intel Xeon).", "a run of our DFT code that needed more memory, 3 runs (190 to 191 atoms): 209 to 364 s each on 16 vCPUs (AMD EPYC, Intel Xeon).", "rev-vdW-DF2 single point on a slab in our DFT code, with a search for lower electronic states, 3 runs (190 to 191 atoms): 699 to 1,592 s each on 32 vCPUs (AMD EPYC, Intel Xeon).", "a search for a fragment's poses with the learned potential PET-MAD (151 atoms): 114 s on 16 vCPUs (AMD EPYC).", "a search for a fragment's poses among spectators with the learned potential PET-MAD (191 atoms): 992 s on 16 vCPUs (Intel Xeon).", "r²SCAN+rVV10 single point on a slab in our DFT code, with a search for lower electronic states, 2 runs (190 to 191 atoms): 770 to 1,190 s each on 16 vCPUs (AMD EPYC, Intel Xeon).", "optB88-vdW single point on a slab in our DFT code, with a search for lower electronic states, 2 runs (190 to 191 atoms): 256 to 728 s each on 16 vCPUs (AMD EPYC, Intel Xeon).", "RPBE single point on a slab in our DFT code, with a search for lower electronic states, 2 runs (190 to 191 atoms): 299 to 535 s each on 16 vCPUs (Intel Xeon).", "rev-vdW-DF2 single point on a slab in our DFT code, with a search for lower electronic states (190 atoms): 333 s on 16 vCPUs (Intel Xeon).", "rev-vdW-DF2 force constants of an adsorbate by finite differences in our DFT code (191 atoms): 429 s on 16 vCPUs (Intel Xeon)."]}